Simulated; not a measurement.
{"formula": "RbCu2SbBr6", "space_group": "R-3", "property": "orbital make-up of the electronic states", "method": {"name": "r²SCAN+rVV10, with Löwdin's projections of the states", "program": "our DFT code", "known_error": "In our tests on 61 crystals, our DFT code and VASP agreed within 0.05 eV on a centre and 1 point on a share nine times in ten, but another choice of orbitals often changes a share by 10 to 60% of itself, and typically moves a centre by 0.1 eV, or by 0.3 for an early metal's d and 0.7 for a metal's p."}, "notes": ["Our DFT code projects the states on free atoms' orbitals, made orthogonal by Löwdin's method, and our own script averages over energy, so counts and shares are approximate.", "A shell's centre is the mean energy of the middle 80% of its filled states, over all its element's atoms, and its marks are the means around their 10% and 90% points. Its count includes its share of the bonds, so a formally empty shell has one too.", "Energies are from the valence-band top, and states are counted down to −12 eV, or −17 for Rb 4p, Sb 5s, Sb 5p and Br 4p. A shell may have gaps between its marks, so its centre is a mean and needn't be a level. Weight in a distant band can pull a mark far out, and the centre too.", "The shares of the highest filled and the lowest empty state are means over any states that are degenerate with them. Those within 0.3 eV can differ, since a flatter band nearby can outweigh that state.", "The rest of the states lies in shells that aren't named, such as most elements' outer s, or in no orbital, as between the atoms. Most metals' empty p shells aren't projected on, so their neighbours' counts and shares take in part of that weight.", "These states are calculated without spin–orbit coupling, which would split Br 4p, Rb 4p and Sb 5p.", "The remaining notes are on the crystal's structure and ground state.", "r²SCAN binds monovalent Cu in halides too weakly against divalent Cu and the metal, by 0.3 to 0.5 eV for each Cu atom in our tests against measurement. So it makes the real CuCl, CuBr and CuI unstable, and halides with less Cu too stable.", "r²SCAN+rVV10 puts Cu's and Ag's filled d levels too high, so such a compound's gap is typically 1 to 2 eV too narrow, and can close.", "With spin–orbit coupling a gap in r²SCAN+rVV10 is usually too narrow, so it needn't be nearer the real one than the gap without."], "structure": {"cell": {"a": 7.096, "c": 23.496}, "sites": [["Rb", "3a", 0, 0, 0], ["Cu", "6c", 0, 0, 0.2258], ["Sb", "3b", 0, 0, 0.5], ["Br", "18f", 0.0013, 0.3452, 0.0982]], "relaxed_in": "r²SCAN+rVV10", "starting_structure": "a calculated one from the Alexandria database"}, "values": {"filled_shells": {"Rb 4p": {"electrons_per_atom": 6.0, "centre_eV": -10.77, "lower_mark_eV": -10.8, "upper_mark_eV": -10.7}, "Cu 3d": {"electrons_per_atom": 9.8, "centre_eV": -0.73, "lower_mark_eV": -2.7, "upper_mark_eV": -0.1}, "Sb 5s": {"electrons_per_atom": 2.0, "centre_eV": -8.44, "lower_mark_eV": -11.8, "upper_mark_eV": -1.5}, "Sb 5p": {"electrons_per_atom": 2.1, "centre_eV": null, "lower_mark_eV": null, "upper_mark_eV": -2.2}, "Br 4p": {"electrons_per_atom": 5.5, "centre_eV": -3.17, "lower_mark_eV": -4.8, "upper_mark_eV": -1.3}}, "shares_within_0.3_eV_of_the_valence_band_top_percent": {"Cu 3d": 71, "Br 4p": 26, "Sb 5s": 1, "Sb 5p": 1, "the rest": 2}, "shares_within_0.3_eV_of_the_conduction_band_bottom_percent": {"Sb 5p": 56, "Br 4p": 24, "Cu 3d": 1, "the rest": 19}, "shares_of_the_highest_filled_state_percent": {"Cu 3d": 63, "Br 4p": 31, "Sb 5s": 4, "the rest": 2}, "shares_of_the_lowest_empty_state_percent": {"Sb 5p": 52, "Br 4p": 19, "the rest": 28}}, "ground_state": {"method": "r²SCAN+rVV10", "program": "our DFT code", "energy_above_hull_meV_per_atom": 89, "magnetic_order": "none"}, "notes_on_the_results": {"notes": ["Part of Sb 5p lies far down, among the s bands, which pull its lower mark down to −12.8 eV, and can pull its centre too, which comes out at −5.24 eV, so neither is given as a value.", "The highest energy at which Rb 4p holds most of the states is −10.71 eV, and the next band begins 1.10 eV above that."]}, "run_times": {"this_property": ["Our DFT code, r²SCAN+rVV10 single point with density of states (10 atoms, 5×5×5 k-mesh, 10×10×10 k-mesh for the density of states): 44 s on 16 vCPUs (Intel Xeon)."]}}